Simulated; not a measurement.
{"formula": "CsKHgO2", "space_group": "I4mm", "property": "refractive index and optical absorption", "method": {"name": "r²SCAN by independent particles, moved to HSE06's gap, without excitons, local fields, phonons or spin–orbit coupling", "program": "dft", "known_error": "In our tests on 54 crystals with direct gaps over 1.2 eV, it missed the refractive index measured below the gap by 3% on average, while Abbe numbers were about a quarter too high, and absorption near the edge was often only half the measured."}, "notes": ["If p, d or f levels of Hg form a band edge, spin–orbit coupling mixes them, which can brighten a weak or forbidden transition, though not one that parity forbids, and can shrink the spread between polarisations.", "The onsets share the error of HSE06's gap. In our tests on 150 semiconductors to which it gave 1 to 4 eV, HSE06 missed the measured gap by 0.3 eV on average, and was up to about 1 eV too narrow in ionic ones.", "The remaining notes are on the crystal's structure and ground state.", "The gap in r²SCAN is typically 20 to 30% too narrow, by our tests."], "structure": {"cell": {"a": 4.205, "c": 14.334}, "sites": [["Cs", "2a", 0, 0, 0], ["K", "2a", 0, 0, 0.3355], ["Hg", "2a", 0, 0, 0.6671], ["O", "2a", 0, 0, 0.5299], ["O", "2a", 0, 0, 0.8044]], "relaxed_in": "r²SCAN", "starting_structure": "a calculated one from the Open Quantum Materials Database"}, "values": {"refractive_index_at_long_wavelengths": 1.8, "electronic_permittivity": 3.25, "refractive_index_at_589_nm": 1.85, "refractive_index_at_589_nm_by_polarisation": {"across c": 1.72, "along c": 2.09}, "birefringence_at_long_wavelengths": 0.319, "birefringence_at_589_nm": 0.368, "abbe_number": 23, "onset_of_direct_absorption_at_1_per_μm_eV": 3.93, "onset_above_band_gap_eV": 0.52, "onset_of_direct_absorption_at_10_per_μm_eV": 4.21, "direct_absorption_at_589_nm_per_μm": 0, "efficiency_of_an_ideal_solar_cell_0.5_μm_thick_by_direct_absorption_percent": 0.1}, "ground_state": {"method": "r²SCAN", "program": "dft", "energy_above_hull_meV_per_atom": 41, "magnetic_order": "none"}, "notes_on_the_results": {"notes": ["Every transition is moved up by 1.00 eV, which makes the least direct gap 3.58 eV, as in HSE06. The band gap in HSE06 is 3.41 eV, and without phonons nothing is absorbed between the two.", "The transition across r²SCAN's least direct gap, at Γ, is weak: its Kane energy 2|p|²/m is 0.01 eV, as a mean over polarisations (0.02 across c and 0.00 along c). That is summed over the 2 transitions within about 0.03 eV of the lowest. The first transition at that point whose mean Kane energy is 1 eV or more lies 1.10 eV higher.", "Direct absorption that is under 1 per μm, but can still matter in a thick piece, begins at the least direct gap of 3.58 eV.", "Some polarisation reaches 1 per μm at 3.89 eV, and at 4.23 eV all of them do, a spread of 0.33 eV. By axis, it is first reached at 4.23 eV across c and 3.89 eV along c.", "Up to 11 eV, the mean ε₂, smoothed by 0.1 eV, has peaks of 1.7 at 4.3 eV, 4.5 at 5.7 eV, 7.5 at 7.2 eV and 2.0 at 10.3 eV.", "Spin–orbit coupling, which is left out, narrows the band gap by 0.05 eV, but hardly changes the least direct one."]}, "run_times": {"this_property": ["HSE06 single point with band energies (5 atoms, 64 k-points, bands at 3 k-points): 13 s on 16 vCPUs (Intel Xeon).", "r²SCAN single point with independent-particle optics (5 atoms, 147 k-points, 49 bands, k·p interpolation between the k-points): 24 s on 4 vCPUs (Intel Xeon).", "r²SCAN single point with independent-particle optics (5 atoms, 147 k-points, 1 k-point for the optics, 11 empty bands): 10 s on 4 vCPUs (Intel Xeon).", "Together these used 5.7 vCPU-minutes."]}}